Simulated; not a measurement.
{"formula": "LiCrO2", "space_group": "R-3m", "property": "magnetocrystalline anisotropy and orbital moments", "method": {"name": "r²SCAN with spin–orbit coupling, in the projected form, by second variation", "program": "dft", "known_error": "On insulators with first-row d³ or high-spin d⁵ ions in our tests, it missed the measured anisotropy by up to 0.35 meV per magnetic atom. On eight of those in the DFT code, second variation missed by up to 0.13 meV, which was half of that crystal's measured value, and gave the wrong sign for one with a tiny anisotropy. r²SCAN has no unique form for spins that can tilt. On 60 random magnets with small cells, in the DFT code but with older PAW data and coarser k-meshes, the spin–orbit part in its multicollinear form, which we trust less, differed from the projected form's by a median of 21%, and had the other sign for 6. In the projected form, second variation came within 10% of self-consistent runs for 56 of the 58 of those that had both."}, "notes": ["These values belong to the calculated collinear order, which may well not be the real one, and another order would have others.", "Spin–orbit coupling is added to the collinear state by second variation. In r²SCAN the spin moments within atomic spheres are Cr ±2.38 μB. This calculation leaves out the U, so its moments and gap differ from the ground state's. Without spin–orbit coupling, and on a rough k-mesh, the gap is about 3.0 eV.", "The anisotropy is for 0 K, and includes the dipolar energy. We haven't tested the orbital moments against measurements.", "The remaining notes are on the crystal's structure and ground state.", "In our tests on oxides, the gap in r²SCAN with a U missed measured ones by 0.5 eV on average, and was about as often too wide as too narrow.", "r²SCAN+U can choose the wrong magnetic order, or give one to a crystal that really has none."], "caution": "The crystal's structure or ground state is in some doubt; see the notes after the results.", "structure": {"cell": {"a": 2.9, "c": 14.382}, "sites": [["Li", "3a", 0, 0, 0], ["Cr", "3b", 0, 0, 0.5], ["O", "6c", 0, 0, 0.2424]], "relaxed_in": "r²SCAN+U (U = 1 eV on Cr)", "starting_structure": "a measured one from the Crystallography Open Database"}, "values": {"anisotropy_constant_MJ_per_m3": 0.19, "anisotropy_energy_meV_per_magnetic_atom": 0.042, "easy_axis": "[0.18 0.37 1]", "hard_axis": "a", "direction_is_clear_of_the_known_error": false, "orbital_moments_μB": {"spins along [0.18 0.37 1]": {"Cr": -0.023}, "spins along [0.50 1 −0.01]": {"Cr": -0.021}}}, "measured": ["The measured direction of the moments is in a plane containing c, in a 120° pattern (quoted by Olariu et al., arXiv:cond-mat/0604483, 2006).", "A measured direction is that of the real order, which may not be the calculated one, and can change with temperature."], "ground_state": {"method": "r²SCAN+U", "program": "dft", "energy_above_hull_meV_per_atom": 0, "magnetic_order": "antiferromagnetic"}, "notes_on_the_results": {"notes": ["In the calculated order, spins are opposed in 2/3 of the Cr–Cr pairs at 2.90 Å. The real crystal's pattern can be another.", "The easiest direction comes out as [0.18 0.37 1]. Spins along [0.50 1 −0.01] cost 0.042 meV per magnetic atom more, and along a, the hardest, 0.084. The barrier between the first two is K = 0.194 MJ/m³. K is less than semilocal functionals usually miss by in an insulator, so which direction is easier isn't settled. The order has less symmetry than the crystal, and this is for the domain whose spins are reversed by the shortest step along [110] and kept by that along a.", "In meV per magnetic atom, the energy along [0.50 1 −0.01] less that along [0.18 0.37 1] is made of +0.041 from spin–orbit coupling in second variation and +0.001 from the dipolar fields between the atoms (without a sample's shape). Half the change in each element's spin–orbit energy is Li +0.000, Cr +0.040, O +0.002. That splits what two elements cause together equally between them, and would add up to the first part if second order were exact.", "Orbital moments are means over a site's atoms, projected on orthogonalised (Löwdin) atomic orbitals, in second variation, and positive where parallel to the atom's spin.", "The dipolar part is summed over the spin density of the run without spin–orbit coupling. It leaves out each atom's field on itself, taking an atom to be all the points that lie nearest to it. With touching spheres as the atoms, it would be +0.004 meV per magnetic atom, in place of +0.001.", "In its projected form, r²SCAN sees the spin density only along the direction that is being tested, so a tilt of the spins away from that direction has no exchange field.", "The finest k-mesh has 576 points, with a smearing of 0.05 eV. The directions are compared by their free energies at that smearing. The PAW data and the cutoff, of 594 eV, are the defaults of the DFT code.", "The remaining notes are on the crystal's structure and ground state.", "A non-collinear magnetic order, of which none was calculated, is likely to be lower.", "In its magnetic order, a distortion strains the crystal by up to 0.3% and shifts atoms by up to 0.02 Å, which is averaged out in the structure that is given."]}, "run_times": {"this_property": ["r²SCAN single point (16 atoms, 72 k-points, spin-polarised): 16 s on 4 vCPUs (Intel Xeon).", "NumPy and SciPy, dipolar sum over the spin density: 9 s on 4 vCPUs (Intel Xeon).", "r²SCAN single point with force-theorem magnetic anisotropy, continued from the converged state (16 atoms, 72 k-points, 576-point k-mesh for the non-self-consistent bands, spin-polarised): 4.2 min on 4 vCPUs (Intel Xeon).", "Together these used 19 vCPU-minutes."]}}